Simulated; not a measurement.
{"formula": "CuBS2", "space_group": "I-42d", "property": "point defect", "of": {"defect": "F on S's site"}, "method": {"name": "r²SCAN supercell at one k-point, searched from several starting structures in PBEsol, corrected for its size, and set against HSE06's band edges", "program": "VASP 6.6.1, with our DFT code for the band edges and the permittivity, and pydefect 0.10.1 for the correction", "known_error": "Twenty donors' levels were 0.15 eV from measured ones on average, but the seven deeper than 0.1 eV were 0.4 off and the worst 1.4; formation energies were 0.5 eV off for Schottky and Frenkel pairs, nearly all in halides, and a like calculation of neutral oxygen vacancies was 0.8 eV off."}, "notes": ["Charges from +1 to −1 were calculated, in a supercell of 64 atoms whose images lie 10.0 Å apart. There, at one mean-value k-point, away from Γ, VASP relaxed nine defect structures with PBEsol, and then, with r²SCAN, the best at each charge that the defect held. A relaxation stops, often at its first step in the second functional, once it is predicted to gain under 4 meV more in the first or 8 meV in the second, and that gain is counted. One that runs out of steps may have up to 50 meV left. The size correction (after Kumagai and Oba) uses a static permittivity of 9.0 to 9.2 by axis.", "F₂ is taken as no richer than at 1000 K and 1 bar, and all else is at 0 K.", "The remaining notes are on the crystal's structure and ground state.", "r²SCAN puts Cu's and Ag's filled d levels too high, so such a compound's gap is typically 0.6 to 1.1 eV too narrow, and can close."], "caution": "Some of these results are doubtful; see the notes after them.", "values": {"host_band_gap_eV": 2.77, "stable_charges": [1, 0, -1], "transition_levels": [{"charges": "+1/0", "above_valence_band_eV": 1.74, "below_conduction_band_eV": 1.03}, {"charges": "0/-1", "above_valence_band_eV": 2.18, "below_conduction_band_eV": 0.59}], "formation_energy_with_fermi_level_at_valence_band_top_eV": {"+1": 0.7, "0": 2.44, "-1": 4.62}, "formation_energy_with_fermi_level_in_mid_gap_eV": 2.08, "growth_for_these_energies": {"favours_the_defect": "most", "chemical_potentials_from_elements_at_0_K_eV": {"F": -3.91, "S": -0.76}, "in_equilibrium_with": ["elemental Cu", "solid BF₃ from the Materials Project", "solid Cu₆B₂₄S₁₃ from our own calculations"]}, "unpaired_electrons": {"+1": 0, "0": 1, "-1": 0}, "capture_of_a_carrier": {"charge_before": 0, "captures": "hole", "zero_phonon_line_eV": 1.74, "relaxation_energy_eV": 0.33, "mean_phonon_energy_meV": 52, "huang_rhys_factor": 6.5, "classical_barrier_to_nonradiative_capture_eV": 1.47, "emission_peak_if_radiative_eV": 1.41, "emission_width_at_300_K_eV": 0.36}}, "structure": {"cell": {"a": 4.988, "c": 9.042}, "sites": [["Cu", "4a", 0, 0, 0], ["B", "4b", 0, 0, 0.5], ["S", "8d", 0.303, 0.25, 0.125]], "relaxed_in": "r²SCAN", "starting_structure": "a calculated one from the Materials Project"}, "ground_state": {"method": "r²SCAN", "program": "our DFT code", "energy_above_hull_meV_per_atom": 0, "magnetic_order": "none"}, "notes_on_the_results": {"notes": ["Aligned by the mean electrostatic potential, HSE06's valence-band top lies 0.72 eV below r²SCAN's, and its conduction-band bottom 0.08 eV above r²SCAN's, whose gap is 1.97 eV with the supercell's settings. Unless it is said below, a deep level stays put while those edges move, so its depth changes by that edge's shift.", "At a charge of +1, it has 1 B at 1.39 Å, where S had 2 B at 1.95 Å and 2 Cu at 2.26 Å, and lies 0.6 Å off the site. At a charge of 0, with one unpaired electron and 61% of the atoms' spin on one B, it has 1 B at 1.38 Å, where S had 2 B at 1.95 Å and 2 Cu at 2.26 Å, and lies 0.6 Å off the site. At a charge of −1, it has 1 B at 1.38 Å and 1 Cu at 2.39 Å, where S had 2 B at 1.95 Å and 2 Cu at 2.26 Å, and lies 0.9 Å off the site, and one Cu atom has moved 1.1 Å off its site.", "At a charge of 0 the defect can capture a hole from the valence-band top, which frees 1.74 eV. The atoms then move, by 2.8 amu^½ Å in mass-weighted distance, and give 0.33 eV to phonons, so the emission peaks at 1.41 eV. Of that relaxation, 0.03 eV is the correction for the cell's size, mostly for the ions' polarisation beyond it. The motion and its forces are only those within the cell. By the forces that set off that motion, the phonons' mean energy is 52 meV, and so the Huang–Rhys factor is 6.5. That makes the band 0.31 eV wide at half its height in the cold, and 0.36 eV at 300 K. The two states' parabolas cross 1.5 eV up, which is the classical barrier to capture without light. Any error in HSE06's gap passes into these energies. Stiff modes rule the phonons' mean energy, so the Huang–Rhys factor is a lower bound. In our tests in GaN, this method's emission peaks were 0.15 to 0.9 eV too low.", "Only the nearest neighbours are listed, so longer bonds may be left out. HSE06 often makes so wide a gap too narrow, by a few tenths of an eV or, in the widest, by over 2 eV, so levels may lie further from one edge or both than is given, and one just inside the true gap may be missed. The edges' error also passes into the formation energies of charged states, and of those with a shallow or localised carrier."]}, "run_times": {"this_property": ["Our DFT code, r²SCAN single point (8 atoms, 75 k-points): 4 s on 4 vCPUs (AMD EPYC).", "Our DFT code, HSE06 single point with band energies (8 atoms, 75 k-points, bands at 2 k-points): 20 s on 16 vCPUs (AMD EPYC).", "Our DFT code, r²SCAN single point with band energies (8 atoms, 6×6×6 k-mesh, bands at 4 k-points): 6 s on 4 vCPUs (AMD EPYC).", "Our DFT code, r²SCAN DFPT Γ-point phonons, permittivity and Born charges with their ground state (8 atoms, 128 k-points, 128-point k-mesh for the density and further k-points of its own for the field's response): 12 s on 16 vCPUs (AMD EPYC).", "pydefect, finite-size charge corrections, 10 runs: 2 to 3 s each on 4 vCPUs (AMD EPYC), summing to 23 s.", "Its runs, timed or not, include those on the perfect crystal, and any on an element, but not those behind its hull of competing phases."]}}